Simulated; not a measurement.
{"material": "amorphous Si₅₈N₄₂ at 2.301 g/cm³", "family": "covalent amorphous films", "design": {"base": "Si", "second": "N", "second_percent": 42, "third": null, "third_percent": 0, "fourth": null, "fourth_percent": 0, "packing": 83}, "nominal_atomic_percent": {"N": 42.0, "Si": 58.0}, "method": "One cell of this glass, which learned potentials quenched from the melt and DFT then relaxed. One cell's values scatter about the glass's. Springs hindered gas molecules from forming while it was hot, and where there is Si they also hinder any O from bonding to C or H. The density is an input. So fast a quench leaves far more dangling bonds than a real film has, and the composition may really crystallise or unmix. VASP then calculated the cells in r²SCAN+rVV10 at one k-point, without spin. A cell counts as relaxed if no force is over 0.15 eV/Å. A learned potential proposes how the ions follow a strain or a field, and directions in which it slides are pinned. That can leave one cell's modulus a fifth too high. The moduli are Voigt's averages, an upper bound. Neighbours are counted within 0.4 Å of the sum of their covalent radii but not across four-membered rings, and their means are over the atoms other than hydrogen. The mean bond length averages each kind of bond's median, and leaves out bonds to hydrogen. The formation energy is from the elements' crystals and molecules, whose runs had their own cutoff and k-meshes, with no correction. The electrons' responses are plain r²SCAN's. The spectrum is of independent electrons on a finer mesh, with the empty bands raised by HSE06's shift. The index is at 633 nm, from ε∞ in a finite field, with that spectrum's dispersion. A defect's absorption can pull a cell's index below √ε∞.", "check_against_measurements": {"summary": "Against measurements on deposited films, at their measured densities, this method's mean error, and its root-mean-square error in a change, were: Young's modulus 15% high and 31% (9 cases, and 4 with no value); index 31% high and 76% (10 cases, and 7 with no value); dielectric constant κ 4% low and 23% (13 cases, and 1 with no value). Over amorphous materials of all sorts, they were 1% high and 2% for 50 bond lengths, and 1% high and 13% for 53 coordination numbers. The index did no better than predicting no change. No formation energy or thermal conductivity was compared.", "properties": {"Young's modulus": {"bar": "missed, with an error in a change of 31%, against a bar of 22% and 143% for predicting no change", "least_change_taken_as_resolved": "37%"}, "dielectric constant κ": {"bar": "missed, with an error in a change of 23%, against a bar of 15% and 40% for predicting no change", "least_change_taken_as_resolved": "27%"}, "mean bond length": {"bar": "missed, with an error in a change of 2.7% among films, against a bar of 2% and 22% for predicting no change", "least_change_taken_as_resolved": "4%"}, "mean coordination number": {"bar": "missed, with an error in a change of 13% (15% among films), against a bar of 10% and 69% for predicting no change", "least_change_taken_as_resolved": "17%"}}, "failed": {"refractive index": "an error in a change of 76%, against a bar of 3.5% and 18% for predicting no change"}}, "atoms_in_the_cell": {"N": 42, "Si": 58}, "density_g_per_cm3": 2.301, "youngs_modulus_gpa": 148.364, "mean_coordination": 3.5, "mean_bond_length_angstrom": 1.943, "formation_energy_ev_per_atom": -0.627, "pressure_gpa": -6.051, "static_dielectric_constant": 9.828, "refractive_index": 2.696, "bulk_modulus_gpa": 89.314, "shear_modulus_gpa": 60.649, "electronic_dielectric_constant": 6.479, "hse06_gap_between_levels_at_gamma_ev": 0.992, "failures": [], "structure_from_the_learned_potential": {"cubic_cell_side_angstrom": 11.696, "positions_angstrom": {"N": [[7.225, 3.817, 11.358], [7.481, 1.234, 7.256], [3.896, 11.343, 1.462], [6.766, 11.363, 1.505], [0.819, 6.746, 1.404], [8.046, 10.82, 3.968], [10.216, 3.97, 7.406], [1.617, 0.655, 8.135], [7.169, 11.562, 10.208], [2.786, 9.782, 8.356], [5.305, 8.862, 1.466], [0.177, 2.769, 9.324], [2.622, 1.578, 0.071], [11.293, 6.984, 4.023], [4.185, 11.525, 10.21], [10.121, 11.007, 10.562], [3.931, 8.869, 10.61], [5.978, 2.835, 9.127], [3.938, 11.337, 6.251], [11.448, 1.51, 0.056], [1.486, 4.076, 11.479], [9.701, 11.227, 1.631], [10.179, 3.989, 11.399], [9.714, 6.406, 1.518], [1.434, 10.941, 10.68], [10.442, 0.975, 7.6], [4.349, 3.931, 11.281], [11.359, 8.896, 2.003], [8.902, 2.597, 9.344], [5.231, 10.576, 3.837], [10.944, 10.759, 4.086], [2.358, 10.63, 3.819], [0.274, 8.554, 10.939], [3.423, 6.511, 0.396], [3.095, 2.739, 9.233], [5.58, 1.567, 0.028], [11.576, 10.069, 8.432], [0.902, 11.328, 1.655], [8.634, 10.414, 8.027], [8.572, 1.499, 0.164], [2.462, 9.036, 1.298], [1.05, 10.956, 6.24]], "Si": [[4.093, 0.658, 0.036], [11.118, 10.571, 2.344], [8.135, 6.774, 7.782], [11.645, 10.103, 10.16], [0.837, 10.279, 4.707], [5.862, 7.312, 7.725], [2.714, 8.047, 7.861], [11.08, 7.177, 2.316], [3.843, 8.28, 0.552], [1.781, 3.698, 6.431], [8.535, 4.474, 7.077], [0.896, 8.44, 0.891], [6.552, 10.991, 4.852], [4.07, 6.218, 8.739], [8.895, 0.212, 7.092], [6.571, 5.698, 3.715], [10.495, 5.785, 4.937], [1.643, 2.355, 8.374], [2.422, 10.601, 2.096], [5.775, 3.042, 10.863], [1.725, 5.869, 0.186], [5.463, 8.841, 9.594], [7.505, 2.637, 8.272], [9.047, 9.01, 6.952], [0.133, 11.597, 7.604], [4.536, 2.703, 8.129], [7.115, 8.57, 1.319], [4.986, 6.442, 5.597], [7.034, 0.64, 0.077], [3.767, 10.31, 4.829], [5.676, 11.154, 9.294], [0.263, 6.849, 10.409], [2.522, 11.136, 7.215], [6.946, 5.555, 11.526], [3.137, 8.001, 5.505], [10.099, 5.789, 11.523], [0.584, 6.797, 8.149], [11.303, 8.67, 7.347], [9.979, 0.497, 0.174], [8.382, 5.024, 4.842], [7.58, 8.632, 10.715], [3.878, 4.694, 6.893], [1.193, 0.545, 0.163], [5.578, 0.448, 7.039], [8.564, 10.523, 9.774], [8.156, 10.578, 2.208], [5.297, 10.525, 2.05], [11.563, 4.941, 6.812], [11.678, 3.153, 11.043], [4.56, 5.652, 11.076], [9.429, 10.68, 5.063], [2.862, 3.113, 10.941], [2.974, 10.269, 10.015], [0.693, 8.016, 5.089], [7.895, 6.443, 1.828], [8.73, 3.033, 11.025], [8.424, 6.609, 10.107], [10.395, 2.564, 8.422]]}}, "structure_relaxed_by_dft": {"cubic_cell_side_angstrom": 11.696, "positions_angstrom": {"N": [[7.218, 3.814, 11.372], [7.423, 1.268, 7.288], [3.899, 11.354, 1.465], [6.764, 11.382, 1.502], [0.833, 6.738, 1.432], [8.056, 10.835, 3.918], [10.253, 3.983, 7.426], [1.595, 0.667, 8.143], [7.162, 11.558, 10.207], [2.767, 9.78, 8.354], [5.33, 8.875, 1.45], [0.17, 2.774, 9.331], [2.613, 1.568, 0.053], [11.284, 6.979, 4.057], [4.177, 11.516, 10.216], [10.112, 10.997, 10.544], [3.959, 8.861, 10.6], [5.973, 2.904, 9.121], [3.946, 11.358, 6.269], [11.441, 1.498, 0.043], [1.478, 4.073, 11.482], [9.701, 11.21, 1.606], [10.175, 3.986, 11.408], [9.719, 6.401, 1.511], [1.427, 10.928, 10.672], [10.408, 0.981, 7.616], [4.338, 3.92, 11.282], [11.378, 8.892, 2.016], [8.888, 2.628, 9.344], [5.232, 10.572, 3.832], [10.937, 10.759, 4.076], [2.356, 10.653, 3.823], [0.276, 8.543, 10.943], [3.432, 6.509, 0.401], [3.074, 2.763, 9.22], [5.573, 1.564, 0.007], [11.552, 10.051, 8.42], [0.901, 11.321, 1.642], [8.6, 10.418, 8.003], [8.57, 1.498, 0.152], [2.476, 9.047, 1.283], [1.041, 10.977, 6.237]], "Si": [[4.087, 0.658, 0.029], [11.124, 10.571, 2.331], [8.134, 6.765, 7.811], [11.642, 10.083, 10.15], [0.83, 10.273, 4.713], [5.849, 7.245, 7.795], [2.708, 8.033, 7.884], [11.094, 7.175, 2.326], [3.858, 8.278, 0.547], [1.744, 3.483, 6.186], [8.594, 4.532, 7.061], [0.911, 8.438, 0.89], [6.57, 11.041, 4.8], [4.019, 6.192, 8.738], [8.843, 0.237, 7.105], [6.926, 6.046, 3.962], [10.555, 5.721, 4.949], [1.619, 2.391, 8.337], [2.425, 10.608, 2.098], [5.766, 3.044, 10.857], [1.72, 5.866, 0.188], [5.482, 8.848, 9.564], [7.503, 2.71, 8.265], [9.026, 9.009, 6.927], [0.11, 11.599, 7.614], [4.522, 2.74, 8.129], [7.125, 8.589, 1.284], [4.923, 6.42, 5.692], [7.031, 0.647, 0.064], [3.762, 10.329, 4.838], [5.667, 11.145, 9.304], [0.28, 6.835, 10.414], [2.502, 11.149, 7.229], [6.926, 5.546, 11.513], [3.123, 8.003, 5.509], [10.117, 5.781, 11.512], [0.591, 6.797, 8.161], [11.274, 8.637, 7.339], [9.977, 0.493, 0.154], [8.531, 4.689, 4.736], [7.578, 8.633, 10.695], [3.711, 4.644, 6.918], [1.187, 0.537, 0.148], [5.519, 0.528, 7.142], [8.554, 10.516, 9.762], [8.158, 10.577, 2.171], [5.299, 10.536, 2.043], [11.672, 4.875, 6.848], [11.675, 3.148, 11.045], [4.532, 5.64, 11.048], [9.417, 10.687, 5.037], [2.848, 3.105, 10.934], [2.973, 10.26, 10.015], [0.692, 8.028, 5.117], [7.911, 6.479, 1.807], [8.725, 3.036, 11.029], [8.422, 6.604, 10.129], [10.388, 2.574, 8.433]]}}, "run_times": ["melt and quenches on learned NEPs in LAMMPS, and an anneal on PET-MAD-S 1.6, 6 runs (100 atoms): 2,469 to 5,975 s each on 4 vCPUs (AMD EPYC, Intel Xeon).", "r²SCAN+rVV10 relaxation in VASP, 5 runs (100 atoms): 708 to 1,169 s each on 16 vCPUs (AMD EPYC, Intel Xeon).", "r²SCAN response to a field in VASP, 4 runs (100 atoms): 1,042 to 3,832 s each on 16 vCPUs (AMD EPYC, Intel Xeon).", "r²SCAN response to a field in VASP (again, by damped steps, as the Born charges had missed their sum rule), 3 runs (100 atoms): 6,311 to 7,394 s each on 16 vCPUs (AMD EPYC).", "r²SCAN+rVV10 force constants in VASP, 4 runs (100 atoms): 801 to 1,565 s each on 16 vCPUs (AMD EPYC, Intel Xeon).", "r²SCAN+rVV10 elastic constants in VASP, 5 runs (100 atoms): 770 to 1,224 s each on 16 vCPUs (AMD EPYC, Intel Xeon).", "HSE06 levels in VASP, 4 runs (100 atoms): 108 to 127 s each on 16 vCPUs (AMD EPYC, Intel Xeon).", "r²SCAN optical spectrum in VASP, 4 runs (100 atoms): 388 to 1,026 s each on 16 vCPUs (AMD EPYC, Intel Xeon).", "r²SCAN response to a field in VASP (again, by damped steps, as the Born charges had missed their sum rule), with no result: 10,956 s on 16 vCPUs (AMD EPYC)."]}